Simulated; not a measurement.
{"formula": "Li7TaO6", "space_group": "R3", "property": "point defect", "of": {"defect": "O vacancy", "site_is_one_of": [["O", "9b", 0.0487, 0.6766, 0.0949], ["O", "9b", 0.0555, 0.3539, 0.932]]}, "method": {"name": "r²SCAN supercell at one k-point, searched from several starting structures in PBEsol, corrected for its size, and set against HSE06's band edges", "program": "VASP 6.6.1, with our DFT code for the band edges and the permittivity, and pydefect 0.10.1 for the correction", "known_error": "Seven anion vacancies' levels were 0.6 eV from measured ones on average; formation energies were 0.5 eV off for Schottky and Frenkel pairs, nearly all in halides, and a like calculation of neutral oxygen vacancies was 0.8 eV off."}, "notes": ["Charges from +2 to −2 were calculated, in a supercell of 84 atoms whose images lie 9.7 Å apart. There, at one mean-value k-point, away from Γ, VASP relaxed twelve defect structures with PBEsol, and then, with r²SCAN, the best at each charge that the defect held. A relaxation stops, often at its first step in the second functional, once it is predicted to gain under 4 meV more in the first or 8 meV in the second, and that gain is counted. One that runs out of steps may have up to 50 meV left. The size correction (after Kumagai and Oba) uses a static permittivity of 11.4 to 14.2 by axis.", "The band edges are HSE06's, by our DFT code, 6.1 eV apart. Aligned by the mean electrostatic potential, HSE06's valence-band top lies 0.77 eV below r²SCAN's, and its conduction-band bottom 0.32 eV above r²SCAN's, whose gap is 5.01 eV with the supercell's settings. These values leave out spin–orbit coupling, which narrows the ground state's gap by 0.05 eV. Unless it is said below, a deep level stays put while those edges move, so its depth changes by that edge's shift.", "The remaining notes are on the crystal's structure and ground state.", "In a wide-gap oxide of Ti, V, Nb, Ta, Mo or W, the gap in r²SCAN is typically 0 to 15% below the measured edge of absorption, by our tests."], "caution": "Some of these results are doubtful; see the notes after them.", "values": {"stable_charges": null, "transition_levels": null, "formation_energy_with_fermi_level_at_valence_band_top_eV": null, "formation_energy_with_fermi_level_in_mid_gap_eV": null}, "structure": {"cell": {"a": 5.516, "c": 14.574}, "sites": [["Li", "3a", 0, 0, 0], ["Li", "9b", 0.0059, 0.3893, 0.4619], ["Li", "9b", 0.0163, 0.7291, 0.564], ["Ta", "3a", 0, 0, 0.3475], ["O", "9b", 0.0487, 0.6766, 0.0949], ["O", "9b", 0.0555, 0.3539, 0.932]], "relaxed_in": "r²SCAN", "starting_structure": "a calculated one from the Materials Project"}, "ground_state": {"method": "r²SCAN", "program": "our DFT code", "energy_above_hull_meV_per_atom": 35, "magnetic_order": "none"}, "notes_on_the_results": {"notes": ["The defect's levels aren't settled, since at a charge of +2 the whole cell rearranged. Started from the same rearrangement, the perfect supercell gains nothing that matters in PBEsol, so the rearrangement is the defect's own, and reaches too far for this cell.", "The study goes on without counting those runs of the defect, so none of the numbers below is settled. That leaves no calculated state at a charge of +2, though one there may be stable. It may lie far lower, so any formation energy below may be far too high, and any charge beyond those that were calculated is a guess. As the Fermi level rises through the gap, the defect's charge goes from +1 to 0, then −1. (+1/0) lies 4.22 eV above the valence-band top and 1.88 eV below the conduction-band bottom. (0/−1) lies 5.46 eV above the valence-band top and 0.64 eV below the conduction-band bottom.", "At a charge of +1, with one unpaired electron, its 4 nearest Li (at first 1.86 to 2.01 Å away) move by up to 0.3 Å outwards, and its nearest Ta (at first 1.98 Å away) moves about 0.15 Å outwards. At a charge of 0, its 4 nearest Li (at first 1.86 to 2.01 Å away) move about 0.05 Å outwards, and its nearest Ta (at first 1.98 Å away) moves about 0.05 Å outwards. At a charge of −1, with one unpaired electron and 77% of the atoms' spin on one Ta, its 4 nearest Li (at first 1.86 to 2.01 Å away) move about 0.05 Å outwards, and its nearest Ta (at first 1.98 Å away) moves about 0.1 Å inwards.", "Formation energy, not settled: 0.71 eV with the Fermi level in mid-gap (−2.33 eV at the valence-band top and 1.25 eV at the conduction-band bottom), under the conditions of growth that favour the defect most, with a chemical potential, counted from the element at 0 K, of −5.18 eV for O, in equilibrium with elemental Ta and solid Li₂O from the Materials Project. Under the conditions that favour it least, it costs 4.08 eV more. Where the energy is below zero, the defect would form until it had moved the Fermi level. These energies put the crystal 35 meV per atom above its competing phases of other formulas, so it is taken as level with them, which narrows the chemical potentials' range or fixes them.", "At a charge of 0 the defect can capture a hole from the valence-band top, which frees 4.22 eV. Its luminescence isn't settled, since its levels aren't, so these numbers are only for information. The atoms then move, by 1.8 amu^½ Å in mass-weighted distance, and give 1.06 eV to phonons, so the emission peaks at 3.17 eV. Of that relaxation, 0.47 eV is the correction for the cell's size, mostly for the ions' polarisation beyond it. The motion and its forces are only those within the cell. By the forces that set off that motion, the phonons' mean energy is 67 meV, and so the Huang–Rhys factor is 16. That makes the band 0.63 eV wide at half its height in the cold, and 0.68 eV at 300 K. The two states' parabolas cross 2.4 eV up, which is the classical barrier to capture without light. Any error in HSE06's gap passes into these energies.", "At a charge of +2 at least one starting structure didn't settle, or rearranged the whole cell, and is left out. It didn't settle on every site, so a lower one may have been missed.", "These further numbers aren't settled. A state at a charge of +2 isn't counted, since the whole cell rearranged. If it is counted, then by r²SCAN's own states, at +2, +1, 0, −1 and −2, (+2/0) lies 1.85 eV below the conduction-band bottom. The formation energy in mid-gap is then −0.51 eV, under the conditions of growth that favour the defect most."]}, "run_times": {"this_property": ["Our DFT code, HSE06 single point with band energies (14 atoms, 50 k-points, bands at 4 k-points): 29 s on 16 vCPUs (AMD EPYC).", "Our DFT code, r²SCAN single point with band energies (14 atoms, 196 k-points, bands at 4 k-points): 10 s on 4 vCPUs (AMD EPYC).", "Our DFT code, r²SCAN DFPT Γ-point phonons, permittivity and Born charges with their ground state (14 atoms, 4×4×4 k-mesh, further k-points of its own for the field's response): 13 s on 16 vCPUs (AMD EPYC).", "pydefect, finite-size charge corrections, 16 runs: 2 to 4 s each on 4 vCPUs, summing to 40 s.", "Its runs, timed or not, include those on the perfect crystal, and any on an element, but not those behind its hull of competing phases."]}}